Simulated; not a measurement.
{"step": "Si–H + H₂O → Si–OH + H₂", "site": "a dangling bond on Si, backed by three Si (a centre of the Pb family)", "place": "0.8 Å into the Si from interface 1, Si(001) under Si₂N₂O", "stack": "Si₂N₂O on Si(001)", "series": ["a molecule that takes the H off one passivated site (at H119, a dangling bond on Si, backed by three Si (a centre of the Pb family)) in a stack of Si₂N₂O on Si(001), by the molecule", "the step X–H + H₂O → X–OH + H₂ (X is the site's own atom), at the dangling bonds in a stack of Si₂N₂O on Si(001)"], "model": "The clean cell has 244 atoms and is 11.5 × 11.5 Å in the plane. It repeats 18 Å of Si and 10 Å of amorphous Si₂N₂O, with no vacuum. In the plane the Si has r²SCAN's lattice constant (a = 5.444 Å). The film is one small, fully bonded network of about 2.9 g/cm³, which stands in for the glass. The channel's atoms with one, two and three bonds to O or N number 2, 6 and 1 at interface 1, and 2, 6 and 1 at interface 2. The cell is one of 48 networks that were annealed by switching bonds under a model of springs, with eight H atoms on chosen sorts of site. The learned potential PET-MAD relaxed the lowest, and r²SCAN chose among eight for a low energy, a clean gap, a small field in the channel and a usual density. The first choice broke bonds as it aged, and this is a later one. The cell was aged until 47 anneals and pushes with PET-MAD proposed nothing that r²SCAN put 0.01 eV lower. r²SCAN then relaxed its atoms and its period. A real interface has many local structures, and this is only one.", "method": "Plane-wave PAW DFT in our DFT code, with waves that fade out about a cutoff of 510 eV and end at 561, the one k-point (¼, ¼, ¼) and 0.01 eV of Gaussian smearing. A model of springs sketched routes for this step, with its possible partners and the sides from which they meet. PET-MAD and another learned potential followed those, and proposed 5 routes. The meta-GGA r²SCAN took a single point at each one's top, and relaxed the ends of each, with all atoms free in a fixed lattice. It ran a climbing-image nudged elastic band of five inner images on 3 of them, and the one with about the lowest top is given, with a preference for the named bonds and for low ends. The screened hybrid HSE06 then relaxed that route's ends and band again. The values in the double range-separated hybrid HISS are single points on HSE06's structures. The values in r²SCAN+rVV10 and the GGA RPBE are single points on r²SCAN's structures. The periodic images of each stage's fitted dipole are removed by this study's own model of layered dielectrics. Every functional's start, top and end were solved with a search for lower electronic states. This is one step at one site of one model, and another mechanism can be lower. The energies have no vibrations, tunnelling or temperature.", "known_errors": "Against 10 measured activation energies of H₂'s reaction with dangling bonds and of the H's loss, with zero-point terms, HSE06 was 0.35 eV off on average (16% of their size). That missed our marks, but beat predicting no change between like cases. The others' mean misses were: HISS 0.36 eV (17%), r²SCAN 0.39 eV (18%). At the Si and Ge of a channel, its barriers counted from H₂ in the gas were on average 0.33 eV too low (21%), and its energies to free an H atom 0.48 eV too high (18%). Some of the measured barriers count from H₂ dissolved in the oxide, which could move that first error by 0.1 eV (6%) either way. Those are all in Si, SiGe, SiC or SiO₂, and no other material's, passivant's or step's energy was checked. In 162 cases drawn at random, a wider search from another seed found a top over 0.1 eV lower in r²SCAN for 11, by up to 1.05 eV (65% of its barrier). In 124 cases, VASP's r²SCAN barrier on the same structures differed by 0.01 eV on average (0.9%).", "notes": ["In HSE06 and r²SCAN the step between the relaxed ends differs from its name, as Si118–O246 also breaks."], "conventions": "The reaction energy is the end's less the start's. Each is this route's own local minimum, with the reactants or the products side by side, and their lowest form can lie well under it. Atoms keep their numbers in the clean stack, but for added ones and the site's own H, which follow those, and z runs across the layers. Each near atom is given in one periodic image, so a bond may cross the cell's edge. An IAO charge is an atom's charge in our DFT code's intrinsic atomic orbitals.", "bonds_in_HSE06": {"broken": ["Si115–H245", "Si118–O246", "O246–H248"], "formed": ["Si115–O246", "H245–H248"]}, "barrier_eV": {"HSE06": 2.09, "HISS": 2.27, "r²SCAN": 2.06, "r²SCAN+rVV10": 2.05, "RPBE": 1.93}, "reverse_barrier_eV": {"HSE06": 2.2, "HISS": 2.4, "r²SCAN": 2.29, "r²SCAN+rVV10": 2.29, "RPBE": 2.14}, "reaction_energy_eV": {"HSE06": -0.11, "HISS": -0.13, "r²SCAN": -0.23, "r²SCAN+rVV10": -0.24, "RPBE": -0.22}, "eV over the neutral passivated site alone and H₂O in the gas": {"start": {"HSE06": 0.2, "HISS": 0.14, "r²SCAN": 0.0, "r²SCAN+rVV10": -0.23, "RPBE": 0.79}, "top": {"HSE06": 2.3, "HISS": 2.41, "r²SCAN": 2.06, "r²SCAN+rVV10": 1.81, "RPBE": 2.72}, "end": {"HSE06": 0.1, "HISS": 0.01, "r²SCAN": -0.23, "r²SCAN+rVV10": -0.47, "RPBE": 0.58}}, "agreement_of_the_functionals": {"spread_of_the_barrier": "0.34 eV, or 16% of HSE06's barrier", "all_give_the_reaction_energy_one_sign": true}, "paths": {"HSE06": {"distance_along_it_angstrom": [0.0, 2.27, 6.3, 8.39, 10.12, 12.43, 14.36], "uncorrected_energy_eV": [0.0, 0.17, 1.09, 2.09, 0.59, 0.02, -0.11], "lengths_angstrom": {"Si115–H245": [1.49, 1.49, 1.45, 1.75, 2.82, 4.23, 4.67], "Si115–O246": [2.97, 3.11, 2.34, 1.86, 1.69, 1.67, 1.66], "Si118–O246": [1.92, 2.02, 2.99, 3.16, 3.24, 3.35, 3.2], "H245–H248": [2.18, 3.53, 2.46, 1.82, 0.76, 0.74, 0.74], "O246–H248": [1.01, 0.96, 0.96, 0.98, 1.71, 3.22, 3.66]}}, "r²SCAN": {"distance_along_it_angstrom": [0.0, 2.2, 3.96, 6.12, 7.9, 10.59, 11.93], "uncorrected_energy_eV": [0.0, 0.76, 1.05, 2.06, 0.64, -0.11, -0.23], "lengths_angstrom": {"Si115–H245": [1.49, 1.47, 1.45, 1.75, 2.78, 4.34, 4.65], "Si115–O246": [2.98, 2.69, 2.41, 1.87, 1.7, 1.69, 1.68], "Si118–O246": [1.93, 2.25, 2.99, 3.16, 3.24, 3.41, 3.26], "H245–H248": [2.2, 1.98, 2.58, 1.84, 0.78, 0.74, 0.74], "O246–H248": [1.01, 0.98, 0.97, 0.98, 1.63, 3.43, 3.74]}}}, "hydrogen's_vibrations_in_r²SCAN": {"moving_atoms_with_all_others_held": ["H245", "H248"], "harmonic_modes_per_cm": {"start": [661, 714, 998, 1425, 2148, 2639], "top": ["449i", 728, 990, 1221, 1355, 3350], "end": [300, 325, 346, 387, 532, 4428]}, "zero_point_energy_to_add_eV": {"barrier": {"H": -0.058, "D": -0.041}, "reverse_barrier": {"H": 0.082, "D": 0.058}, "reaction_energy": {"H": -0.141, "D": -0.099}}}, "rates": {"about": "Estimates as (kT/h) exp(−barrier/kT), with any zero-point term above, and with no entropy or tunnelling. They are for atoms that already lie as at that end, so the supply of a reactant isn't in them. A barrier under 0.15 eV has none, nor has a path with no top between its ends, or an end that is held or that lies over a dip. The isotope ratio is from the harmonic partition functions of the modes above. An error of 0.1 eV is a factor of 18 at 125 °C, and of 6 at 400 °C.", "forward at 125 °C": {"log10_per_second": {"HSE06": -12.8, "HISS": -15.1, "r²SCAN": -12.4, "r²SCAN+rVV10": -12.3, "RPBE": -10.8}, "spread_in_decades": 4.3, "rate_over_that_with_D_for_every_moving_H": 1.8}, "forward at 400 °C": {"log10_per_second": {"HSE06": -2.1, "HISS": -3.4, "r²SCAN": -1.8, "r²SCAN+rVV10": -1.8, "RPBE": -0.9}, "spread_in_decades": 2.5, "rate_over_that_with_D_for_every_moving_H": 1.5}, "reverse at 125 °C": {"log10_per_second": {"HSE06": -16.0, "HISS": -18.5, "r²SCAN": -17.1, "r²SCAN+rVV10": -17.1, "RPBE": -15.2}, "spread_in_decades": 3.3, "rate_over_that_with_D_for_every_moving_H": 1.0}, "reverse at 400 °C": {"log10_per_second": {"HSE06": -3.9, "HISS": -5.4, "r²SCAN": -4.6, "r²SCAN+rVV10": -4.6, "RPBE": -3.5}, "spread_in_decades": 1.9, "rate_over_that_with_D_for_every_moving_H": 1.4}}, "electrons_in_HSE06": {"gap of Si, eV": 1.13, "start": {"iao_charges": {"H245": -0.12, "O246": -0.68, "H247": 0.42, "H248": 0.37, "Si115": 0.02}}, "top": {"iao_charges": {"H245": -0.23, "O246": -0.65, "H247": 0.39, "H248": 0.41, "Si115": 0.31}, "localised orbitals over the valence edge of Si": [{"eV": 0.32, "spin": "both", "filling": 1.0, "largest_shares": {"Si115": 0.15, "H245": 0.13, "Si116": 0.11, "Si118": 0.1}}]}, "end": {"iao_charges": {"H245": 0.0, "O246": -0.82, "H247": 0.38, "H248": 0.01, "Si115": 0.53}}}, "ends_in_HSE06": {"start": [{"atom": "H245", "bonds_angstrom": {"Si115": 1.488}}, {"atom": "O246", "bonds_angstrom": {"H247": 0.963, "H248": 1.006, "Si118": 1.919}, "bond_angles_degrees": [108.3, 118.2, 119.7]}, {"atom": "H247", "bonds_angstrom": {"O246": 0.963}}, {"atom": "H248", "bonds_angstrom": {"O246": 1.006}}, {"atom": "Si115", "bonds_angstrom": {"H245": 1.488, "Si100": 2.329, "Si106": 2.403, "Si118": 2.494}, "bond_angles_degrees": [98.8, 105.1, 106.1, 107.5, 115.5, 121.2]}], "end": [{"atom": "H245", "bonds_angstrom": {"H248": 0.742}}, {"atom": "O246", "bonds_angstrom": {"H247": 0.971, "Si115": 1.661}, "bond_angles_degrees": [108.6]}, {"atom": "H247", "bonds_angstrom": {"O246": 0.971}}, {"atom": "H248", "bonds_angstrom": {"H245": 0.742}}, {"atom": "Si115", "bonds_angstrom": {"O246": 1.661, "Si100": 2.337, "Si118": 2.436, "Si106": 2.474}, "bond_angles_degrees": [100.6, 101.2, 102.7, 113.9, 116.8, 120.9]}]}, "near_atoms_in_HSE06_angstrom": {"start": {"H248": [-1.02, 0.48, 0.33], "O246": [-0.6, 1.38, 0.51], "H247": [0.14, 1.25, 1.11], "H245": [-0.17, -0.55, -1.39], "N136": [-1.87, -0.89, 0.49], "O224": [-0.11, -0.45, 2.33], "Si115": [-0.41, 0.57, -2.34], "Si190": [-1.26, -2.46, -0.02], "Si177": [-1.73, -0.7, 2.25], "Si196": [0.73, -1.86, 2.1], "O239": [0.0, -2.74, 0.96], "Si118": [-0.39, 2.63, -0.93], "O237": [2.92, -0.4, -1.03], "N138": [0.97, 3.28, 0.07], "O236": [-0.82, -2.9, -1.5], "N155": [2.75, 1.43, 1.26], "Si184": [-3.49, -0.66, -0.01], "Si211": [2.77, 0.01, 2.27], "H178": [-2.46, 0.48, 2.67], "Si216": [2.57, 2.7, 0.15], "H174": [-2.31, 2.9, 0.35], "N173": [-1.91, 3.35, -0.47], "Si100": [1.46, 0.28, -3.71], "N137": [-3.79, 0.78, -0.89], "Si106": [-2.31, -0.01, -3.69], "Si180": [0.76, 4.57, 1.19], "O231": [-3.86, 2.56, 1.31], "N149": [0.41, 2.59, 4.43], "N131": [-0.86, 4.93, 1.4], "O230": [-2.17, 2.14, 4.35]}, "top, those over 0.1 Å from the start": {"H248": [0.0, 0.0, 0.0], "O246": [0.39, -0.25, -0.86], "H247": [1.39, -0.28, -0.85], "H245": [-1.2, 1.17, -0.71], "O224": [-0.07, -0.43, 2.23], "Si115": [-0.38, 0.77, -2.21], "Si118": [-0.41, 2.79, -1.08], "N138": [0.87, 3.13, 0.13], "O236": [-0.85, -2.79, -1.52], "Si106": [-2.28, 0.05, -3.57]}, "end, those over 0.1 Å from the start": {"H248": [-0.54, 1.96, 1.76], "O246": [0.18, -0.4, -0.95], "H247": [-0.36, -0.2, -0.17], "H245": [-1.17, 2.14, 2.11], "Si115": [-0.3, 0.58, -2.2], "Si118": [-0.34, 2.76, -1.12], "O237": [3.04, -0.39, -1.03], "N138": [0.92, 3.19, 0.08], "H174": [-2.21, 2.8, 0.32], "Si106": [-2.26, -0.01, -3.59]}}, "other_routes_in_r²SCAN": ["Its top lies 0.02 eV over the given one's, and in it Si118–O246 also breaks.", "Its top lies 0.18 eV over the given one's, and in it Si118–O246 also breaks."], "run_times": ["r²SCAN relaxation in our DFT code (244 atoms): 43 s on 16 vCPUs (AMD EPYC).", "r²SCAN single point with a search for lower states in our DFT code (244 atoms): 87 s on 16 vCPUs (AMD EPYC).", "sketches of the reaction's routes from a model of springs: 5 s on 2 vCPUs (AMD EPYC).", "searches for saddles and their ends with a learned potential, and not DFT (247 atoms): 101 s on one shared H100.", "r²SCAN single point in our DFT code, 5 runs (247 atoms): 26 to 137 s each on 16 vCPUs (AMD EPYC, Intel Xeon).", "r²SCAN relaxation of a reaction's end in our DFT code, 9 runs (247 atoms): 93 to 270 s each on 16 vCPUs (AMD EPYC, Intel Xeon, Intel Xeon 6975P-C).", "search of the reaction's routes with the learned potential PET-MAD (247 atoms): 1,180 s on 16 vCPUs (AMD EPYC).", "r²SCAN elastic band in our DFT code, 3 runs (247 atoms): 1,069 to 2,306 s each on 16 vCPUs (AMD EPYC).", "r²SCAN single point with a search for lower states in our DFT code, 3 runs (247 atoms): 11 to 13 s each on one H100.", "HSE06 relaxation in our DFT code (244 atoms): 251 s on 16 vCPUs (AMD EPYC).", "HSE06 single point with a search for lower states in our DFT code (244 atoms): 364 s on 32 vCPUs (AMD EPYC).", "HSE06 relaxation of a reaction's end in our DFT code, 2 runs (247 atoms): 15 to 18 s each on one H100.", "HSE06 elastic band in our DFT code (247 atoms): 166 s on one H100.", "HSE06 single point with a search for lower states in our DFT code, 3 runs (247 atoms): 32 to 34 s each on one H100.", "HISS single point with a search for lower states in our DFT code, 3 runs (247 atoms): 44 to 47 s each on one H100.", "HISS single point with a search for lower states in our DFT code (244 atoms): 365 s on 32 vCPUs (AMD EPYC).", "RPBE single point with a search for lower states in our DFT code, 3 runs (247 atoms): 10 to 12 s each on one H100.", "RPBE single point with a search for lower states in our DFT code (244 atoms): 56 s on 16 vCPUs (AMD EPYC).", "r²SCAN+rVV10 single point with a search for lower states in our DFT code, 3 runs (247 atoms): 10 to 13 s each on one H100.", "r²SCAN+rVV10 single point with a search for lower states in our DFT code (244 atoms): 101 s on 16 vCPUs (AMD EPYC).", "r²SCAN displacements of hydrogen in our DFT code, 3 runs (247 atoms): 260 to 501 s each on 16 vCPUs (AMD EPYC, AMD EPYC 9755, Intel Xeon)."]}